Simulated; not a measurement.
{"formula": "ZrTiSn", "space_group": "P4/nmm", "property": "magnetic ordering temperature, exchange couplings and magnons", "method": {"name": "r²SCAN linear response, with a classical Monte Carlo", "program": "The DFT code and UppASD 6.0.2"}, "notes": ["The spins are turned slightly, with all the electrons free to relax, and the energy is mapped on E = −Σ J e·e over pairs of unit vectors, so a positive J favours parallel spins.", "The Curie–Weiss temperature is much rougher than an ordering temperature, and can have the wrong sign where couplings compete.", "A coupling's neighbours are the number of such pairs that an atom of its first site has, on average.", "The values leave out spin–orbit coupling.", "The remaining notes are on the crystal's structure and ground state.", "r²SCAN can give a metal moments that are too large, or that the real one lacks, and can choose the wrong order."], "caution": "Some of these results are doubtful; see the notes after them.", "values": {"curie_temperature_K": 126, "mean_field_temperature_K": 335, "curie_weiss_temperature_K": 335, "model_keeps_the_order": true, "magnon_bandwidth_meV": 539, "mean_spins_with_what_they_induce_μB": {"Ti": 1.06}, "chief_couplings": [{"pair": "Ti–Ti", "distance_Å": 2.85, "neighbours": 4, "J_meV": 33.9}, {"pair": "Ti–Ti", "distance_Å": 4.03, "neighbours": 4, "J_meV": -13.3}, {"pair": "Ti–Ti", "distance_Å": 6.38, "neighbours": 8, "J_meV": 1.3}, {"pair": "Ti–Ti", "distance_Å": 8.55, "neighbours": 4, "J_meV": -2.7}, {"pair": "Ti–Ti", "distance_Å": 8.77, "neighbours": 8, "J_meV": 0.35}, {"pair": "Ti–Ti", "distance_Å": 11.41, "neighbours": 4, "J_meV": -1.9}]}, "structure": {"origin_choice": 2, "cell": {"a": 4.033, "c": 7.787}, "sites": [["Zr", "2c", 0.25, 0.25, 0.358], ["Ti", "2a", 0.75, 0.25, 0], ["Sn", "2c", 0.25, 0.25, 0.7383]], "relaxed_in": "r²SCAN", "starting_structure": "a calculated one from the Alexandria database"}, "ground_state": {"method": "r²SCAN", "program": "dft", "energy_above_hull_meV_per_atom": 0, "magnetic_order": "ferromagnetic", "kind_of_order_is_decided_in_this_method": false}, "notes_on_the_results": {"notes": ["In this calculation it is a metal.", "All of one atom's couplings add up to: Ti +86.5 meV. The model fades them out between 12 and 24 Å, and each sum is of the faded ones, though the chief couplings are given whole.", "In the model this order is stable against every small turn, so no spiral, canting or other order lies lower.", "Moments this small change their size as they turn, which the model leaves out, so the temperatures may be wrong by a factor of two or more. Couplings that oppose this order cancel 50% of those that favour it. The Monte Carlo's figure is sensitive to errors in that share.", "The magnons are from linear spin-wave theory without anisotropy, and the stiffness D of ħω = Dq² is 133 meV Å², the geometric mean of three principal values that run from 110 to 190. That is an exchange stiffness A of 0.89 pJ/m. But the long waves depend too much on distant couplings for that to be given as a value. The higher magnons would be broadened by the electrons' spin flips. The model holds these small moments at a fixed size, so its magnons may be far off.", "The response is on a k-mesh of 864 points, with a smearing of 0.1 eV.", "A metal's distant couplings converge slowly. In our test on 142 metals of up to 16 atoms, by the force theorem, a k-mesh 1.5 times as fine, with the couplings faded out by 36 Å, changed the mean-field temperature by a median 1%. It changed those stiffnesses and magnon speeds that we would give as values by a median 3%, and one in ten by over 14%, and it reversed the order's stability against small turns in 9 of the metals.", "The remaining notes are on the crystal's structure and ground state.", "Learned potentials relaxed some other structures of this formula and put them higher, and DFT didn't calculate them, so one may still be lower.", "The magnetic order is undecided, since the lowest states are too close to rank with confidence.", "A non-collinear magnetic order, of which none was calculated, is likely to be lower."]}, "run_times": {"this_property": ["r²SCAN single point (6 atoms, 128 k-points, spin-polarised, light settings): 12 s on 4 vCPUs (Intel Xeon).", "r²SCAN single point with exchange couplings (6 atoms, 864 k-points, spin-polarised): 3.8 min on 8 vCPUs (Intel Xeon).", "UppASD, classical Heisenberg Monte Carlo temperature scan with the model's ground state and spin waves (2 spins and 898 couplings per cell, supercells of some thousands of spins): 6.0 min on 2 vCPUs (AMD EPYC).", "Together these used 43 vCPU-minutes."]}}